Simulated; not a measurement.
{"formula": "MnFe3(PO4)4", "space_group": "Pmn2_1", "property": "effective masses", "method": {"name": "r²SCAN+U without spin–orbit coupling or phonons, as the bare bands' conductivity masses, averaged over each edge's carriers at 300 K", "program": "The DFT code and BoltzTraP2 26.3.1"}, "notes": ["A carrier's mass is the harmonic mean over directions.", "The distance to the next band is the least at one k-point, among the states within 0.1 eV of the edge.", "A density-of-states mass is that of one band with both spins which would hold as many carriers.", "The moments are held in their order, which a real crystal may have lost at 300 K. Another order, even of nearly the same energy, can halve or double a heavy mass.", "Values are capped at 50 mₑ. A heavier mass is only rough, and the interpolation's noise can make it far too light.", "The calculated cell is nearly 2 copies of a smaller one. That folds the bands, so the next band can be the same one, brought from another wavevector.", "These masses can depend strongly on the U, and with the same U two codes differed by a quarter in one of our tests. Real carriers in such a crystal may hop as small polarons, which are left out.", "The remaining notes are on the crystal's structure and ground state.", "In our tests on oxides, the gap in r²SCAN with a U missed measured ones by 0.5 eV on average, and was about as often too wide as too narrow.", "r²SCAN+U can choose the wrong magnetic order, or give one to a crystal that really has none."], "caution": "Some of these results are doubtful; see the notes after them.", "structure": {"cell": {"a": 11.678, "b": 4.801, "c": 9.797}, "sites": [["Mn", "2a", 0, 0.1765, -0.0011], ["Fe", "2a", 0, 0.7969, 0.4901], ["Fe", "4b", 0.2493, 0.6993, 0.9406], ["P", "2a", 0, 0.347, 0.3084], ["P", "2a", 0, 0.65, 0.8149], ["P", "4b", 0.2477, 0.8521, 0.6224], ["O", "2a", 0, 0.036, 0.332], ["O", "2a", 0, 0.4074, 0.1554], ["O", "2a", 0, 0.6013, 0.6619], ["O", "2a", 0, 0.966, 0.8399], ["O", "4b", 0.1019, 0.4959, 0.3821], ["O", "4b", 0.1033, 0.5067, 0.886], ["O", "4b", 0.1463, 0.9993, 0.5465], ["O", "4b", 0.1499, -0.0014, 0.049], ["O", "4b", 0.248, 0.5416, 0.5973], ["O", "4b", 0.2483, 0.9148, 0.7737]], "relaxed_in": "r²SCAN+U (U = 1.7 eV on Mn and 2.5 eV on Fe)", "starting_structure": "a calculated one from the Alexandria database"}, "values": {"electron_mass_mₑ": 14, "electron_masses_by_direction_mₑ": {"along b": 6.3, "along a": 21, "along c": "over 50"}, "electron_density_of_states_mass_mₑ": 7.5, "effective_density_of_conduction_states_at_300_K_per_cm3": 5.1e+20, "distance_to_the_next_conduction_band_of_its_spin_eV": 0.0, "distance_to_the_conduction_bottom_of_the_other_spin_eV": 0.69, "hole_mass_mₑ": 6.2, "hole_masses_by_direction_mₑ": {"along a": 4.1, "along c": 8.2, "along b": 8.7}, "hole_density_of_states_mass_mₑ": 3.3, "effective_density_of_valence_states_at_300_K_per_cm3": 1.5e+20, "distance_to_the_next_valence_band_of_its_spin_eV": 0.0, "distance_to_the_valence_top_of_the_other_spin_eV": 0.16}, "ground_state": {"method": "r²SCAN+U", "program": "dft", "energy_above_hull_meV_per_atom": 7, "magnetic_order": "ferrimagnetic"}, "notes_on_the_results": {"notes": ["Electrons: 6.32 mₑ along b, 21.0 along a and 94 along c, with a harmonic mean of 13.9. Their density-of-states mass, that of one band with both spins which would hold as many carriers as all their valleys do, is 7.45 mₑ. Two bands of one spin meet at the edge, to within 5 meV. The other spin's edge lies about 0.69 eV higher.", "The gap of these bands, 1.79 eV, is well under HSE06's, 3.16, but HSE06 can overstate the gaps of such compounds, so either may be the nearer."], "on_the_method": {"known_error": "We have no test on magnets or on bands as narrow as its electrons' and holes', whose masses depend strongly on the functional and the U, and whose real carriers often hop as small polarons."}}, "run_times": {"this_property": ["r²SCAN+U single point with band energies, 8 runs (48 atoms, 72 k-points, spin-polarised): from 57 s (bands at 28 k-points) to 8.9 min (bands at 159 k-points) on 16 vCPUs, summing to 32 min.", "BoltzTraP2, band interpolation and Boltzmann transport (48 atoms, 12 bands, 277 irreducible k-points): 5 s on 4 vCPUs (AMD EPYC).", "Together these used 8.4 vCPU-hours."]}}